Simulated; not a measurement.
{"formula": "CaSnV2O8", "space_group": "C2/m", "property": "phonon spectrum", "method": {"name": "harmonic phonons by finite displacements in r²SCAN", "program": "The DFT code for the forces and phonopy 4.13 for the interpolation, with our own scripts for the force constants and sums", "known_error": "In our tests of r²SCAN on insulators without moments, the highest optical frequency at Γ, without any longitudinal shift, was typically 1.3% from the measured one (91 crystals) and the entropy at 298 K 1.2% (62), with nine in ten within about 6 and 4%, but one soft polar mode was 30% too low."}, "notes": ["The force constants are from frozen waves at 6 distinct wavevectors, on a superlattice that is at least 10 Å across.", "The LO–TO splitting is from Born charges and ε∞ found by perturbation theory with r²SCAN.", "The optical frequencies at Γ are without the shift of the longitudinal modes.", "The sums over the modes are given whether or not the crystal survives to each temperature, and leave out anharmonicity and thermal expansion.", "An instability between the calculated wavevectors could be missed, as could a weak one to a uniform strain.", "The Debye temperature is that of a Debye spectrum with the same mean frequency, and can lie far from the usual one, which rests on the sound waves.", "The dispersion's lines are in the reciprocal axes of the conventional cell, and run from Γ up to the wave that doubles the primitive cell. A point with * is interpolated, which is least sure for the lowest branches, and can make a real mode imaginary. At ζ = 0 the longitudinal modes have their shift for that direction.", "Wavevectors q are in the reciprocal axes of the conventional cell.", "The values leave out spin–orbit coupling.", "The remaining notes are on the crystal's structure and ground state.", "In our tests on thirteen oxides of pentavalent V, the gap in r²SCAN was from 13% narrower than the measured one to 30% wider, and more often wider."], "values": {"has_imaginary_modes": false, "highest_frequency_cm-1": 1016, "optical_frequencies_at_gamma_cm-1": [99, 127, 129, 153, 161, 180, 187, 190, 219, 244, 261, 265, 283, 334, 336, 339, 342, 355, 390, 406, 418, 426, 462, 467, 479, 685, 715, 763, 779, 883, 917, 956, 982], "highest_longitudinal_frequency_at_gamma_cm-1": 1016, "frequencies_at_zone_boundary_cm-1": {"q = (1, 0, 0)": [43, 63, 113, 119, 128, 143, 147, 163, 176, 200, 206, 223, 241, 244, 276, 280, 287, 311, 322, 353, 359, 362, 418, 419, 423, 478, 483, 507, 698, 729, 831, 839, 896, 920, 970, 993], "q = (1, 0, 1/2)": [44, 76, 84, 130, 138, 149, 162, 162, 196, 206, 215, 226, 227, 234, 245, 267, 301, 320, 321, 351, 356, 360, 408, 433, 434, 473, 486, 497, 696, 730, 824, 846, 896, 936, 964, 985], "q = (0, 0, 1/2)": [59, 71, 71, 88, 108, 123, 130, 168, 185, 214, 226, 227, 231, 232, 264, 271, 331, 335, 351, 355, 366, 385, 408, 424, 424, 460, 469, 503, 684, 716, 759, 783, 916, 936, 988, 999], "q = (1/2, 1/2, 0)": [59, 74, 89, 120, 124, 155, 163, 178, 189, 194, 215, 233, 243, 255, 277, 291, 295, 307, 327, 333, 350, 384, 402, 436, 440, 462, 485, 485, 729, 761, 780, 839, 902, 937, 961, 973], "q = (1/2, 1/2, 1/2)": [80, 88, 108, 114, 132, 148, 170, 172, 196, 204, 210, 216, 239, 256, 276, 292, 296, 307, 322, 333, 357, 371, 405, 421, 439, 475, 476, 492, 727, 757, 796, 826, 896, 948, 954, 979]}, "dispersion_cm-1": {"(ζ, 0, 0)": {"ζ = 0": [0, 0, 0, 99, 127, 129, 153, 161, 180, 187, 190, 219, 261, 265, 275, 300, 334, 337, 339, 346, 355, 390, 406, 426, 441, 462, 467, 483, 685, 715, 763, 839, 897, 917, 982, 1007], "ζ = 1/2*": [42, 43, 78, 105, 118, 145, 154, 161, 162, 190, 204, 228, 251, 262, 275, 275, 308, 327, 327, 349, 369, 373, 405, 424, 439, 466, 473, 498, 691, 724, 793, 842, 902, 918, 975, 1000], "ζ = 1": [43, 63, 113, 119, 128, 143, 147, 163, 176, 200, 206, 223, 241, 244, 276, 280, 287, 311, 322, 353, 359, 362, 418, 419, 423, 478, 483, 507, 698, 729, 831, 839, 896, 920, 970, 993]}, "(0, ζ, 0)": {"ζ = 0": [0, 0, 0, 105, 127, 129, 153, 163, 180, 187, 190, 225, 244, 261, 283, 326, 334, 336, 342, 344, 355, 390, 406, 418, 426, 462, 468, 479, 685, 763, 779, 883, 894, 917, 956, 982], "ζ = 1/2*": [72, 92, 94, 124, 134, 136, 156, 162, 190, 203, 217, 233, 244, 252, 280, 297, 300, 310, 318, 338, 354, 366, 402, 426, 461, 464, 466, 490, 742, 759, 775, 859, 890, 938, 956, 971], "ζ = 1": [43, 63, 113, 119, 128, 143, 147, 163, 176, 200, 206, 223, 241, 244, 276, 280, 287, 311, 322, 353, 359, 362, 418, 419, 423, 478, 483, 507, 698, 729, 831, 839, 896, 920, 970, 993]}, "(0, 0, ζ)": {"ζ = 0": [0, 0, 0, 99, 129, 135, 153, 161, 187, 189, 190, 219, 244, 261, 265, 298, 334, 336, 339, 355, 357, 390, 406, 425, 426, 462, 467, 500, 685, 715, 763, 780, 917, 935, 982, 1003], "ζ = 1/4*": [37, 42, 61, 87, 123, 130, 141, 164, 182, 198, 210, 224, 240, 245, 271, 282, 333, 336, 345, 354, 363, 388, 407, 424, 425, 461, 468, 501, 684, 716, 761, 781, 917, 936, 985, 1001], "ζ = 1/2": [59, 71, 71, 88, 108, 123, 130, 168, 185, 214, 226, 227, 231, 232, 264, 271, 331, 335, 351, 355, 366, 385, 408, 424, 424, 460, 469, 503, 684, 716, 759, 783, 916, 936, 988, 999]}}, "density_of_states": {"bin_width_cm-1": 100, "percent_of_modes": [8, 19, 19, 16, 16, 0, 1, 7, 5, 9, 0]}, "mean_frequency_cm-1": 400, "mean_frequency_by_element_cm-1": {"Ca": 191, "Sn": 201, "V": 422, "O": 445}, "debye_temperature_of_the_mean_frequency_K": 767, "widest_gap_cm-1": 177, "branch_groups": [{"branches": 22, "range_cm-1": [0, 390], "kinetic_energy_percent": {"O": 58, "V": 16, "Ca": 14, "Sn": 12}}, {"branches": 6, "range_cm-1": [401, 507], "kinetic_energy_percent": {"O": 84}}, {"branches": 8, "range_cm-1": [684, 1016], "kinetic_energy_percent": {"O": 77, "V": 23}}], "zero_point_energy_meV_per_atom": 74.4, "vibrational_free_energy_meV_per_atom": {"50 K": 74, "100 K": 73, "200 K": 63, "298 K": 47, "600 K": -37, "1000 K": -203}, "vibrational_entropy_J_per_K_mol_atoms": {"50 K": 1.4, "100 K": 4.9, "200 K": 12.6, "298 K": 19.2, "600 K": 33.6, "1000 K": 45.5}, "isochoric_heat_capacity_J_per_K_mol_atoms": {"50 K": 2.9, "100 K": 7.8, "200 K": 14.5, "298 K": 18.2, "600 K": 22.5, "1000 K": 24.0}, "isochoric_specific_heat_at_298_K_J_per_g_K": 0.561, "mean_on_site_force_constant_N_per_m": {"Ca": 106, "Sn": 406, "V": 810, "O": 256}, "rms_displacement_along_one_axis_at_298_K_Å": {"Ca": 0.111, "Sn": 0.076, "V": 0.079, "O": 0.105}, "rms_displacement_along_one_axis_at_0_K_Å": {"Ca": 0.054, "Sn": 0.033, "V": 0.039, "O": 0.061}, "rms_displacement_by_axis_at_298_K_Å": {"Ca": {"a": 0.12, "b": 0.128, "c": 0.08}, "Sn": {"a": 0.081, "b": 0.071, "c": 0.074}, "V": {"a": 0.084, "b": 0.07, "c": 0.082}, "O": {"a": 0.111, "b": 0.103, "c": 0.102}}}, "structure": {"cell": {"a": 8.543, "b": 5.712, "c": 6.95, "beta": 90}, "sites": [["Ca", "2a", 0, 0, 0], ["Sn", "2c", 0, 0, 0.5], ["V", "4i", 0.3629, 0, 0.7299], ["O", "4i", 0.2358, 0, 0.5437], ["O", "4i", 0.2708, 0, 0.936], ["O", "8j", 0.0236, 0.2418, 0.2816]], "relaxed_in": "r²SCAN", "starting_structure": "a calculated one from the Open Quantum Materials Database"}, "ground_state": {"method": "r²SCAN", "program": "dft", "energy_above_hull_meV_per_atom": 2, "magnetic_order": "none"}, "notes_on_the_results": {"notes": ["The zone's boundary is listed only where a wave doubles the cell. The softest mode there has 34% of its kinetic energy on Sn, 33% on O and 25% on Ca. Ca moves furthest."]}, "run_times": {"this_property": ["r²SCAN single point, 27 runs (12 atoms, 128 k-points): 15 to 26 s each on 4 vCPUs (AMD EPYC), summing to 10 min.", "r²SCAN single point, 74 runs (24 atoms, 64 k-points): 13 to 21 s each on 16 vCPUs (AMD EPYC), summing to 20 min.", "r²SCAN DFPT permittivity and Born charges with their ground state (12 atoms, 48 k-points, further k-points of its own for the field's response): 10 s on 16 vCPUs (AMD EPYC).", "phonopy, phonon spectrum and thermal properties from given force constants (12 atoms): 3 s on 4 vCPUs (AMD EPYC).", "phonopy, phonon density of states from given force constants (12 atoms): 2 s on 4 vCPUs (AMD EPYC).", "phonopy, phonon dispersion from given force constants (12 atoms): 2 s on 4 vCPUs (AMD EPYC).", "Together these used 6.0 vCPU-hours."]}}